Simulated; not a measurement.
{"formula": "Li2NiZrO4", "space_group": "I-4m2", "property": "electric field gradients and quadrupole couplings", "method": {"name": "r²SCAN+U (U = 2.4 eV on Ni)", "program": "our DFT code", "known_error": "In our tests on 74 crystals, none a known magnet or with a U, 83 quadrupole couplings lay typically 10% from the measured ones, but small ones can be far off, and in four salts with nearly degenerate d orbitals Fe's Mössbauer splittings were mostly 1.6 to 3 times too large."}, "notes": ["The gradients are for atoms at rest. Vzz is the tensor's principal value of largest size. A coupling is the size of eQVzz/h, for the isotope's tabulated quadrupole moment Q (Stone, IAEA, INDC(NDS)-0833, 2021). A site's number counts its element's sites in the structure's order.", "The gradient at Ni is less sure than the known error says. In our repeats of gradients over 0.3 × 10²¹ V/m² that passed our other checks, our DFT code's and VASP's sizes differed by over a quarter at 17 of 48 sites of Ni and 12 of 44 of Ir, against 4% of all others.", "The gradients are those of the magnetic state, whose order, uneven filling of the orbitals or slight distortion can give a site a gradient or an asymmetry that the structure's symmetry forbids. Where it makes a site's atoms differ, the largest is given. An NQR line leaves out the hyperfine field of that order, which would split it.", "The remaining notes are on the crystal's structure and ground state.", "In our tests on oxides of divalent Mn or Ni, the gap in r²SCAN with a U was mostly too narrow, by up to 1.8 eV.", "r²SCAN+U can choose the wrong magnetic order, or give one to a crystal that really has none."], "structure": {"cell": {"a": 4.221, "c": 8.638}, "sites": [["Li", "2a", 0, 0, 0], ["Li", "2c", 0, 0.5, 0.25], ["Ni", "2b", 0, 0, 0.5], ["Zr", "2d", 0, 0.5, 0.75], ["O", "4e", 0, 0, 0.2567], ["O", "4f", 0, 0.5, 0.5098]], "relaxed_in": "r²SCAN+U (U = 2.4 eV on Ni)", "starting_structure": "a calculated one from the Alexandria database"}, "values": {"sites": {"Li1": {"Vzz_1e21_V_per_m2": 0.177, "asymmetry": 0.0, "Vzz_axis": "along c (towards a neighbouring O)", "isotope": "7Li", "quadrupole_coupling_size_MHz": 0.172, "highest_NQR_line_MHz": 0.086}, "Li2": {"Vzz_1e21_V_per_m2": -0.027, "asymmetry": 0.0, "Vzz_axis": "along c (towards a neighbouring O)", "isotope": "7Li", "quadrupole_coupling_size_MHz": 0.027, "highest_NQR_line_MHz": 0.013}, "Ni": {"Vzz_1e21_V_per_m2": 0.93, "asymmetry": 0.0, "isotope": "61Ni", "quadrupole_coupling_size_MHz": 3.63, "highest_NQR_line_MHz": 1.82}, "Zr": {"Vzz_1e21_V_per_m2": -7.13, "asymmetry": 0.0, "isotope": "91Zr", "quadrupole_coupling_size_MHz": 30.3, "highest_NQR_line_MHz": 9.1}, "O1": {"Vzz_1e21_V_per_m2": 2.31, "asymmetry": 0.11, "isotope": "17O", "quadrupole_coupling_size_MHz": 1.43, "highest_NQR_line_MHz": 0.429}, "O2": {"Vzz_1e21_V_per_m2": 6.36, "asymmetry": 0.24, "isotope": "17O", "quadrupole_coupling_size_MHz": 3.94, "highest_NQR_line_MHz": 1.17}}}, "ground_state": {"method": "r²SCAN+U", "program": "our DFT code", "energy_above_hull_meV_per_atom": 16, "magnetic_order": "antiferromagnetic"}, "run_times": {"this_property": ["Our DFT code, r²SCAN+U single point with electric field gradients (16 atoms, 7×7×7 k-mesh, spin-polarised): 12 s on 16 vCPUs (AMD EPYC)."]}}